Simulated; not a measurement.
{"formula": "ThFe2Ge2", "space_group": "I4/mmm", "property": "Bader charges", "method": {"name": "r²SCAN, with Bader's analysis of the density", "program": "our DFT code", "known_error": "In our tests on over 100 crystals, our DFT code's and VASP's mean charges of an element differed by 0.01 e in the median, and by about 0.3 e at most, in perchlorates, where our DFT code's match a calculation with all the electrons."}, "notes": ["A Bader charge is not an oxidation state: in a salt it's usually smaller, and in an alloy it also counts how the atoms share the space.", "Our own script averages the atoms' charges, and gives any maximum of the density on a bond between two like atoms of a non-metal or metalloid to those atoms.", "Electrons between the atoms, as in an electride, count as an atom's unless the density has a maximum there.", "The values leave out spin–orbit coupling.", "The remaining notes are on the crystal's structure and ground state.", "r²SCAN can give a metal moments that are too large, or that the real one lacks, and can choose the wrong order."], "caution": "The crystal's structure or ground state is in some doubt; see the notes after the results.", "values": {"mean_charges_e": {"Th": 1.72, "Fe": 0.08, "Ge": -0.94}, "mean_basin_volumes_Å3": {"Th": 22.4, "Fe": 13.5, "Ge": 19.4}}, "structure": {"cell": {"a": 4.115, "c": 10.416}, "sites": [["Th", "2a", 0, 0, 0], ["Fe", "4d", 0, 0.5, 0.25], ["Ge", "4e", 0, 0, 0.3741]], "relaxed_in": "r²SCAN", "starting_structure": "a calculated one from the Materials Project"}, "ground_state": {"method": "r²SCAN", "program": "our DFT code", "energy_above_hull_meV_per_atom": 0, "magnetic_order": "antiferromagnetic"}, "notes_on_the_results": {"notes": ["The remaining notes are on the crystal's structure and ground state.", "In its magnetic order, a distortion strains the crystal by up to 1.7%, which is averaged out in the structure that is given."]}, "run_times": {"this_property": ["Our DFT code, r²SCAN single point with Bader charges (10 atoms, 576 k-points, spin-polarised): 37 s on 16 vCPUs (AMD EPYC)."]}}